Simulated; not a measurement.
{"formula": "Ra2Ge", "space_group": "Pnma", "property": "electric field gradients and quadrupole couplings", "method": {"name": "r²SCAN", "program": "dft", "known_error": "In our tests on 74 crystals, 83 quadrupole couplings of various elements lay typically 10% from the measured ones, and within 25% four times in five, though small ones can be far off."}, "notes": ["The gradients are for atoms at rest. Vzz is the tensor's principal value of largest size. A coupling is the size of eQVzz/h, for the isotope's tabulated quadrupole moment Q (Stone, IAEA, INDC(NDS)-0833, 2021). A site's number counts its element's sites in the structure's order.", "We haven't compared a gradient at Ra1 and Ra2 with measurement, so the known error doesn't cover it.", "The values leave out spin–orbit coupling.", "The remaining notes are on the crystal's structure and ground state.", "Nearly all the compounds of Ra from which the hull is built are copies of like elements' compounds, so a missing competing phase is likelier than usual.", "The ground state's two gaps alone don't show whether spin–orbit coupling has inverted the bands."], "caution": "Some of these results are doubtful; see the notes after them.", "values": {"sites": {"Ra1": {"Vzz_1e21_V_per_m2": 12.6, "asymmetry": 0.08}, "Ra2": {"Vzz_1e21_V_per_m2": -10.7, "asymmetry": 0.87}, "Ge": {"Vzz_1e21_V_per_m2": 1.1, "asymmetry": 0.27, "Vzz_axis": "towards a neighbouring Ra", "isotope": "73Ge", "quadrupole_coupling_size_MHz": 5.2, "highest_NQR_line_MHz": 0.862}}}, "structure": {"cell": {"a": 8.786, "b": 5.602, "c": 10.51}, "sites": [["Ra", "4c", 0.0191, 0.25, 0.1678], ["Ra", "4c", 0.1428, 0.25, 0.5824], ["Ge", "4c", 0.2478, 0.25, 0.8991]], "relaxed_in": "r²SCAN", "starting_structure": "a guess, made by putting other elements into another crystal's structure, with its cell estimated from like compounds, by learned potentials and a fit to DFT's volumes"}, "ground_state": {"method": "r²SCAN", "program": "dft", "energy_above_hull_meV_per_atom": 0, "magnetic_order": "none"}, "notes_on_the_results": {"notes": ["By Löwdin's projections, Ge's p orbital along the axis of Vzz holds 1.03 electrons, and the two across it 1.05 each on average. These counts move charge from anions to cations, so they compare only between sites with like neighbours, and to about 0.03 electron. In our tests an imbalance of under 0.2 electron followed the gradient poorly.", "At Ra1 and Ra2, a coarser mesh of k-points may change the gradient by up to a quarter, or by 0.04 × 10²¹ V/m² where it is small.", "Where the asymmetry is near 1, Vzz's sign and axis say little.", "The remaining notes are on the crystal's structure and ground state.", "The ground state's bands, in r²SCAN, touch or overlap only slightly, and that functional can close a real gap."]}, "run_times": {"this_property": ["r²SCAN single point with electric field gradients, 2 runs (12 atoms): 30 s (200 k-points) and 54 s (360 k-points) on 16 vCPUs (Intel Xeon).", "r²SCAN single point (12 atoms, 200 k-points): 42 s on 16 vCPUs (Intel Xeon).", "Together these used 34 vCPU-minutes."]}}